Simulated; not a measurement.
{"fragment": "RhCp(CO)2", "formula": "RhC7H5O2", "covered_by": "CO*, 9 in the cell, or 5.7 a nm²", "abbreviations": {"Cp": "cyclopentadienyl, C5H5"}, "face": "Rh(111)", "about": "Part of a network of reactions for the thermal atomic layer deposition of Rh on itself. The slab was cut from the crystal at rev-vdW-DF2's lattice (a = 3.811 Å), and is 6.6 Å thick, with its lowest 50% of atoms held. In rev-vdW-DF2's tests of this slab with Cl, CO and an adatom, a finer k-mesh than the energies' moved an energy of adsorption by up to 0.01 eV (0.6%), a wider cell (where the site was the same) by 0.04 eV (2.1%), and more held layers by 0.06 eV (3.0%), where the percentages are of those energies' mean size. The clean slab has no moment in rev-vdW-DF2, but r²SCAN+rVV10 has a magnetic state that is 3 meV an atom lower, which isn't used.", "method": "Plane-wave PAW DFT in our DFT code. rev-vdW-DF2 made the structures and vibrations, from starts that learned potentials proposed, and r²SCAN+rVV10, optB88-vdW and RPBE are single points on those structures. optB88-vdW is close kin to rev-vdW-DF2, so their agreement shows little. RPBE has no dispersion, so it binds large fragments too weakly, to the slab and to each other. A star marks what is adsorbed. Energies are electronic, with no zero-point energy unless they say so. PET-MAD ran with D3 dispersion. The slab is Rh100, with its lowest 50 atoms held, in a cell of 1.57 nm² by 25 Å, with a dipole correction. Its k-mesh is 2×2 shifted for structures and 3×3 for energies, which are extrapolated from a Gaussian smearing of 0.2 eV. Each energy had a search for lower electronic states. rev-vdW-DF2's also tested for a magnet, and the other methods have spin only where it found one. In a bond or a structure the slab's atoms are marked (s) and the layer's (l), and z is from the slab's highest atom under the layer alone. Atoms count as bonded within 1.22 times the sum of their covalent radii plus 0.1 Å, and hollows of different stacking aren't told apart. Wavenumbers are with the slab held still, so by the reduced mass the stretch of a bond to one of its atoms is too low, by up to about half where that atom is much the lighter. The layer is held still too, so the stretch of a heavy atom's bond to one of its light atoms can be several times too low. The layer's copies are spectators, and whatever the equation names is added to them. Every structure has that same count, which stay whole on the slab but are arranged anew, and its energy is taken against the layer alone, as its own search arranged it, which needn't be the lowest way. What is added can squeeze the spectators into the rest of a small cell, which can cost more than on a wide face at this coverage. Only a metal atom that is added, bare or in a complex, may bond to spectators, and not if one of its ligands is their like. Any other bond to one counts as another species, and so as another step. Whether such a layer would form, or last at a process's temperature, isn't tested here.", "the_layer_alone_in_rev-vdW-DF2": {"copies_by_their_bonds": {"C to 3 Rh": 9}}, "known_errors": ["Against 9 binding energies of H, O and small molecules on Ru, Rh and Ir, derived from measurements, the mean absolute error was 0.33 eV (29% of the mean size) in rev-vdW-DF2, 0.49 (43%) in r²SCAN+rVV10, 0.33 (29%) in optB88-vdW and 0.29 (25%) in RPBE. In rev-vdW-DF2, all of them were too strong. RPBE's error is mostly that of NH₃ and two alkanes, which it binds too weakly or not at all. In rev-vdW-DF2, 7 differences between them of over 0.2 eV (0.61 on average) were 25% off, and 100% had the right sign. So rev-vdW-DF2 missed our pass mark (0.2 eV and 25%, with differences under 50% off and 85% right in sign). Trends between faces are barely tested. No measured case had a halogen, a precursor or a large ligand, or was on Mo or a compound.", "In all 26 whole reactions that were checked against tabulated enthalpies (of metal halides, carbonyls and RuO₄), all four methods put the way from the gaseous precursor to the film too far uphill, by a mean 1.6 to 1.9 eV a molecule (47% to 57% of the mean size). Their spread doesn't show this error, and how it's shared among the steps is unknown.", "That check is of clean faces. Among spectators only two values were checked, water's binding among O on Ru and CO's barrier to burning among O on Rh (with 0.44 of a layer, against the measured 0.5), and the mean absolute error was 0.18 eV (20% of the mean size) in rev-vdW-DF2, 0.33 (37%) in r²SCAN+rVV10, 0.18 (21%) in optB88-vdW and 0.27 (30%) in RPBE. These are too few for a pass.", "A lower arrangement may exist. A fragment that is no step's reactant has seldom had such a start.", "Of 161 random states and tops on covered faces, a search twice as long from another seed found one lower by over 0.1 eV for 29 (18%), by 1.12 eV at most, and only a higher one for 25. It found one for 1 of the 2 that had none.", "In 14 random cases with no spin in the narrower cells, VASP's r²SCAN+rVV10 gave the saddles' heights over their two ends within 0.008 eV of this program's on average (1.0% of their mean size), and 0.04 eV at worst."], "search": "The learned potential PET-MAD relaxed 56 starts, and then 32 changes to the lowest. The starts brought the free molecule down onto the layer or into a hole in it, or took its poses from the clean face, so a lower form may lie behind a barrier. Some were set aside, as it broke up (3 starts). Another learned potential relaxed the lowest again. DFT relaxed 4 of the proposed structures.", "reaction": "RhCp(CO)2(g) → RhCp(CO)2*", "its_energy_eV": {"covered": {"rev-vdW-DF2": -3.38, "r²SCAN+rVV10": -3.92, "optB88-vdW": -3.47, "RPBE": -1.11, "range": "2.81 eV, 95% of their mean size (0.54 eV without RPBE)", "signs": "agree"}}, "entrance": "PET-MAD pressed the molecule through the layer onto the slab and lifted it off in several ways, and DFT relaxed only the highest point of the lowest one or two, with the height of its centre held and springs that keep its bonds from stretching far, which can raise it. A point whose layer then moved by over 0.8 Å is passed over, so the easiest way in may be lower. It lay 3.7 Å from the slab, and at -0.53 eV against the free molecule in rev-vdW-DF2. So no clear barrier over the gas was seen, but the potential may hide one further in.", "in_rev-vdW-DF2": {"bonded": "Rh to 3 Rh; C to 1 Rh (×2)", "bonds_to_the_slab_Å": {"Rh1–Rh(s)": [2.61, 2.72, 2.76], "C12–Rh(s)": [1.94], "C14–Rh(s)": [1.93]}, "own_bonds_Å": {"Rh1–C2": 2.25, "Rh1–C4": 2.27, "C2–C4": 1.44, "Rh1–C6": 2.29, "C4–C6": 1.43, "Rh1–C8": 2.23, "C6–C8": 1.43, "Rh1–C10": 2.25, "C2–C10": 1.42, "C8–C10": 1.44, "Rh1–C12": 2.09, "C12–O13": 1.18, "Rh1–C14": 2.13, "C14–O15": 1.17}, "bader_charge_e": 0.29, "bader_charges_e": {"Rh1": 0.43, "C2": -0.05, "C4": -0.07, "C6": -0.06, "C8": -0.07, "C10": -0.06, "C12": 0.85, "O13": -1.07, "C14": 0.86, "O15": -1.07}, "work_function_eV": {"the_layer_alone": 6.86, "with_it": 5.88}, "wavenumbers_cm-1": "58 65 70 86 98 107 133 140 217 230 274 281 320 323 356 400 445 448 488 540 546 799 802 806 837 866 919 934 986 1002 1037 1045 1106 1245 1320 1333 1393 1415 1827 1850 3147 3150 3156 3164 3177", "to_the_nearest_spectators_Å": ["H9–O(l) 2.36", "H7–O(l) 2.43", "H3–O(l) 2.68"], "structure_Å": "Rh1 0.00 0.00 2.14; C2 0.21 1.14 4.07; H3 1.13 1.65 4.32; C4 -0.88 1.72 3.33; H5 -0.93 2.75 2.97; C6 -1.90 0.73 3.19; H7 -2.87 0.87 2.73; C8 -1.42 -0.47 3.80; H9 -1.95 -1.42 3.83; C10 -0.13 -0.20 4.37; H11 0.50 -0.92 4.90; C12 2.06 0.30 1.93; O13 2.90 0.27 2.75; C14 0.48 -2.07 1.98; O15 0.70 -2.83 2.84; Rh(s) -1.11 0.56 -0.16; Rh(s) 0.28 -1.80 0.07; Rh(s) 1.65 0.54 0.05; O(l) -2.37 -3.32 2.50; O(l) -4.99 -0.31 2.53; O(l) 1.65 3.56 2.51"}, "notes": ["So that value says nothing of the layer's effect, and isn't given."], "run_times": ["a search for a fragment's layers with the learned potential PET-MAD (162 atoms): 3,281 s on 16 vCPUs (AMD EPYC).", "anneals by molecular dynamics, and relaxations with a learned potential, and not DFT (118 atoms): 119 s on one shared H100.", "relaxations with a learned potential, and not DFT, 2 runs (118 to 133 atoms): 2 to 3 s each on one shared H100.", "rev-vdW-DF2 relaxation of a slab in our DFT code, 8 runs (118 to 133 atoms): 148 to 1,815 s each on 16 vCPUs (AMD EPYC, Intel Xeon).", "rev-vdW-DF2 single point on a slab in our DFT code, with a search for lower electronic states, 4 runs (118 to 133 atoms): 72 to 3,377 s each on 16 vCPUs (AMD EPYC, Intel Xeon).", "a search for a fragment's poses with the learned potential PET-MAD (115 atoms): 945 s on 16 vCPUs (AMD EPYC).", "a search for a fragment's poses among spectators with the learned potential PET-MAD (133 atoms): 1,522 s on 16 vCPUs (AMD EPYC).", "r²SCAN+rVV10 single point on a slab in our DFT code, with a search for lower electronic states, 4 runs (118 to 133 atoms): 425 to 1,247 s each on 16 vCPUs (AMD EPYC, Intel Xeon).", "optB88-vdW single point on a slab in our DFT code, with a search for lower electronic states, 4 runs (118 to 133 atoms): 162 to 356 s each on 16 vCPUs (AMD EPYC, Intel Xeon).", "RPBE single point on a slab in our DFT code, with a search for lower electronic states, 4 runs (118 to 133 atoms): 99 to 315 s each on 16 vCPUs (AMD EPYC, Intel Xeon).", "rev-vdW-DF2 force constants of an adsorbate by finite differences in our DFT code, 3 runs (133 atoms): 1,235 to 4,772 s each on 16 vCPUs (AMD EPYC, Intel Xeon).", "rev-vdW-DF2 relaxation with a molecule's height held in our DFT code, with the learned potential PET-MAD choosing the steps, 2 runs (133 atoms): 1,243 to 1,438 s each on 16 vCPUs (AMD EPYC, Intel Xeon).", "a run of our DFT code that needed more memory, 2 runs (118 to 133 atoms): 384 to 827 s each on 16 vCPUs (AMD EPYC, Intel Xeon).", "rev-vdW-DF2 single point on a slab in our DFT code, with a search for lower electronic states, 2 runs (118 to 133 atoms): 609 to 3,720 s each on 32 vCPUs (AMD EPYC, Intel Xeon)."]}